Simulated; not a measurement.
{"formula": "SrGe(PO4)2", "space_group": "C2/m", "property": "spin–orbit splittings at the band edges", "method": {"name": "r²SCAN with spin–orbit coupling", "program": "dft", "known_error": "In our tests on 11 semiconductors with no atom heavier than tellurium, r²SCAN's split-off energies were typically 5% under the measured ones (in Carrier and Wei, arXiv:cond-mat/0403409), while its gaps are usually too narrow, and its spin splittings have had only one test against measurement (Sakano et al., arXiv:1205.3005)."}, "notes": ["The bands, and so the gap, were made self-consistent with spin–orbit coupling, with no atom moved.", "The crystal has an inversion, which with time reversal keeps every level twofold, so no band's spins are split.", "Coordinates of k are in the reciprocal axes of the conventional cell.", "The remaining notes are on the crystal's structure and ground state.", "A measured crystal that otherwise matches it is reported with a distortion to a lower symmetry, which the calculated one lacks.", "The gap in r²SCAN is typically 20 to 30% too narrow, by our tests."], "values": {"r²SCAN_gap_without_the_coupling_eV": 5.26, "r²SCAN_gap_with_the_coupling_eV": 5.27, "valence_top_at": "zone-boundary point k = (1, 0, 0)", "conduction_bottom_at": "Γ", "valence_spin_splitting_meV": 0, "valence_spin_splitting_coefficient_α_eV_Å": 0, "conduction_spin_splitting_meV": 0, "conduction_spin_splitting_coefficient_α_eV_Å": 0}, "structure": {"cell": {"a": 7.849, "b": 5.091, "c": 7.349, "beta": 94.32}, "sites": [["Sr", "2a", 0, 0, 0], ["Ge", "2c", 0, 0, 0.5], ["P", "4i", 0.3681, 0, 0.7068], ["O", "4i", 0.2319, 0, 0.5476], ["O", "4i", 0.3089, 0, 0.8971], ["O", "8j", 0.0181, 0.252, 0.3131]], "relaxed_in": "r²SCAN", "starting_structure": "a calculated one from the Materials Project"}, "ground_state": {"method": "r²SCAN", "program": "dft", "energy_above_hull_meV_per_atom": 0, "magnetic_order": "none"}, "notes_on_the_results": {"notes": ["Without the coupling, neither edge is a threefold level that lies clear of the other bands, so no split-off energy is given."]}, "run_times": {"this_property": ["r²SCAN+SOC single point with band energies (12 atoms, 64 k-points, with a search for the band edges): 65 s on 16 vCPUs (AMD EPYC)."]}}